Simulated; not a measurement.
{"formula": "MnS", "space_group": "F-43m", "property": "the optical frequencies, with the atoms that move in each", "method": {"name": "lattice dynamics at Γ, starting from the crystal as relaxed in optB88-vdW", "program": "VASP 6.6.1", "run_in": "optB88-vdW", "as_run": ["VASP calculated the vibrations at Γ from displacements in optB88-vdW, for the relaxed crystal, in its magnetic order and averaged over that order's domains."], "in_general": "The harmonic frequencies at the zone centre of the primitive cell are calculated in the ground state's own method and magnetic order, for a metal or an insulator. They leave out the longitudinal shift, anharmonicity and the rest of the zone, so they can't show that a crystal is stable. Against 15 or more crystals' measurements, r²SCAN's and HSE06's highest frequency was typically 2 or 3% off, more if soft. Our DFT code gives the force constants, or VASP the forces on displaced atoms, from which our own scripts take them. The scripts impose the crystal's symmetry and the acoustic sum rule, and find the modes."}, "notes": ["VASP calculated the vibrations at Γ from displacements in optB88-vdW, for the relaxed crystal, in its magnetic order and averaged over that order's domains."], "values": {"lowest_optical_vibration_at_Γ_in_cm⁻¹": 290, "highest_vibration_at_Γ_without_the_longitudinal_shift_in_cm⁻¹": 290}, "structure": {"cell": {"a": 5.464}, "sites": [["Mn", "4a", 0, 0, 0], ["S", "4c", 0.25, 0.25, 0.25]], "relaxed_in": "optB88-vdW", "starting_structure": "a measured one from the Crystallography Open Database"}, "notes_on_the_results": {"notes": ["Optical vibrations at Γ in cm⁻¹: 290 (×3). Its kinetic energy is 63% S and 37% Mn. In a polar crystal these are the transverse frequencies.", "Each element's frequency in cm⁻¹, if one of its atoms moved in every primitive cell, all in step, with the other atoms held, as a root mean square over sites and directions: Mn 176 and S 230. That leaves out the forces between an atom and its own copies, the nearest 3.9 Å away, so an atom that moved alone could be far faster. The root mean square of all the frequencies at Γ, with the three acoustic ones as zero, is 205 cm⁻¹."]}, "run_times": {"this_calculation": ["VASP, optB88-vdW forces in one displaced cell for Γ phonons, 4 runs (8 atoms, 147 k-points, spin-polarised): 4.4 to 6.2 min each on 16 vCPUs, summing to 22 min."]}}